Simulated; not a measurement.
{"formula": "Zn2Te3O8", "space_group": "C2/c", "property": "quasiparticle band gap", "method": {"name": "G₀W₀ from r²SCAN, without phonons or spin–orbit coupling, but for the values that name the coupling", "program": "dft", "known_error": "In our tests on 25 oxides such as SnO₂, CaO and LaAlO₃, G₀W₀ from r²SCAN missed 12 measured band gaps by 0.4 eV on average, either way, and lay 0.3 above 13 edges of absorption."}, "notes": ["For the gap with spin–orbit coupling, each band edge is moved as the coupling moves it in r²SCAN.", "Excitons absorb light below this gap: by some tens of meV in a covalent semiconductor, by up to several tenths of an eV in an oxide, and by 1 to 4 eV where molecular ions or separate groups, such as NO₂⁻ or VO₄³⁻, hold them.", "The DFT code gives the quasiparticle levels, and our own scripts extrapolate them in plane waves and k-points and interpolate them onto a denser mesh of k-points.", "Coordinates of k are in the reciprocal axes of the conventional cell."], "values": {"band_gap_eV": 5.41, "gap_type": "direct, or nearly so", "valence_top_at": "zone-boundary point k = (0.5, 0.5, −0.5)", "conduction_bottom_at": "zone-boundary point k = (0.5, 0.5, −0.5)", "least_direct_gap_eV": 5.41, "numerical_error_eV": 0.1, "quasiparticle_weight_at_valence_top": 0.77, "quasiparticle_weight_at_conduction_bottom": 0.82, "gap_between_the_same_states_in_r²SCAN_eV": 3.91, "gap_between_the_same_states_with_bare_exchange_eV": 12.7, "band_gap_with_spin_orbit_eV": 5.39, "least_direct_gap_with_spin_orbit_eV": 5.39}, "measured": ["Measured: band gap 3.75 eV (single crystal, optical absorption)."], "structure": {"cell": {"a": 12.696, "b": 5.192, "c": 11.833, "beta": 99.71}, "sites": [["Zn", "8f", 0.2275, 0.2197, 0.3427], ["Te", "4e", 0, 0.8664, 0.25], ["Te", "8f", 0.1368, 0.2035, 0.0534], ["O", "8f", 0.0815, 0.0908, 0.3545], ["O", "8f", 0.1133, 0.1037, 0.6411], ["O", "8f", 0.1971, 0.388, 0.1863], ["O", "8f", 0.2355, 0.5179, 0.4624]], "relaxed_in": "r²SCAN", "starting_structure": "a measured one from the Crystallography Open Database"}, "ground_state": {"method": "r²SCAN", "program": "dft", "energy_above_hull_meV_per_atom": 0, "band_gap_eV": 3.89, "band_gap_with_spin_orbit_eV": 3.86, "magnetic_order": "none"}, "notes_on_the_results": {"notes": ["Other k-points, in another valley or along a flat band, lie so near an edge in energy that whether the gap is direct is too close to tell. Taken at face value, the valence band is about as high at a point near k = (0, 0.5, 0) as at the zone-boundary point k = (0.5, 0.5, −0.5), and the conduction band is about as high at a point near k = (0.73, 0.34, −0.33) as at the zone-boundary point k = (0.5, 0.5, −0.5).", "On 15 k-points, with the screening and the empty bands cut off at 100 eV, G₀W₀'s gap is an unconverged 5.21 eV. Extrapolating the mesh, from 9 and 15 points, changes that by −0.05 eV. Extrapolating the basis, by runs with harder PAW files and cutoffs of up to 260 eV on a coarser mesh, and by a remainder that is fitted to higher cutoffs in small cells, changes it by +0.25 eV. An edge lies between the mesh's points, where the correction is interpolated. The numerical error is about ±0.10 eV, mostly from the basis."]}, "run_times": {"this_property": ["G₀W₀@r²SCAN quasiparticle energies with their ground state, 4 runs (26 atoms): from 16 s (9 k-points, 993 bands, 100 eV screening cutoff) to 63 s (4 k-points, 1,986 bands, 165 eV screening cutoff) on 16 vCPUs (AMD EPYC), summing to 2.3 min.", "G₀W₀@r²SCAN quasiparticle energies with their ground state (26 atoms, 4 k-points, 993 bands, 100 eV screening cutoff): 40 s on 4 vCPUs (AMD EPYC).", "G₀W₀@r²SCAN quasiparticle energies with their ground state (26 atoms, 4 k-points, 3,796 bands, 260 eV screening cutoff): 2.5 min on 60 vCPUs (Intel Xeon).", "r²SCAN single point with band energies, 2 runs (26 atoms, 24 k-points): 15 s (bands at 5 k-points) and 18 s (bands at 8 k-points) on 4 vCPUs (AMD EPYC).", "r²SCAN+SOC single point with band energies (26 atoms, 24 k-points, with a search for the band edges over many further k-points): 28 s on 16 vCPUs (AMD EPYC).", "Together these used 3.3 vCPU-hours."]}}